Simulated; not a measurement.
{"formula": "Ti8Si2C3N3", "space_group": "P-3m1", "property": "orbital make-up of the electronic states", "method": {"name": "r²SCAN, with Löwdin's projections of the states", "program": "our DFT code", "known_error": "In our tests on 61 crystals, our DFT code and VASP agreed within 0.05 eV on a centre and 1 point on a share nine times in ten, but another choice of orbitals often changes a share by 10 to 60% of itself, and typically moves a centre by 0.1 eV, or by 0.3 for an early metal's d and 0.7 for a metal's p."}, "notes": ["Our DFT code projects the states on free atoms' orbitals, made orthogonal by Löwdin's method, and our own script averages over energy, so counts and shares are approximate.", "A shell's centre is the mean energy of the middle 80% of its filled states, over all its element's atoms, and its marks are the means around their 10% and 90% points. Its count includes its share of the bonds, so a formally empty shell has one too.", "What a shell has below the lowest energy that is counted, as in the 2s bands of N, O and F, is left out, so its count can be short.", "Energies are from the Fermi level, and states are counted down to −12 eV. A shell may have gaps between its marks, so its centre is a mean and needn't be a level. Weight in a distant band can pull a mark far out, and the centre too.", "Densities of states are of both spins, and are converged to about 5%, except beside narrow peaks and in dips. Those at the Fermi level are averaged over about 0.1 eV, so beside a steep edge they take in its tail.", "The rest of the states lies in shells that aren't named, such as most elements' outer s, or in no orbital, as between the atoms. Most metals' empty p shells aren't projected on, so their neighbours' counts and shares take in part of that weight."], "values": {"filled_shells": {"Ti 3d": {"electrons_per_atom": 2.7, "centre_eV": -3.29, "lower_mark_eV": -7.2, "upper_mark_eV": -0.6}, "Si 3p": {"electrons_per_atom": 2.9, "centre_eV": -3.57, "lower_mark_eV": -7.7, "upper_mark_eV": -1.6}, "C 2p": {"electrons_per_atom": 3.3, "centre_eV": -3.44, "lower_mark_eV": -5.1, "upper_mark_eV": -2.0}, "N 2p": {"electrons_per_atom": 4.2, "centre_eV": -5.65, "lower_mark_eV": -7.1, "upper_mark_eV": -4.1}}, "states_at_the_fermi_level_per_eV_per_atom": 0.31, "mean_states_per_eV_per_atom_in_ranges_from_the_fermi_level": {"−1.5 to 0 eV": 0.27, "−0.3 to 0 eV": 0.2, "0 to 0.3 eV": 0.37, "0 to 1.5 eV": 0.6}, "shares_at_the_fermi_level_percent": {"Ti 3d": 81, "Si 3p": 7, "N 2p": 6, "C 2p": 3, "the rest": 4}, "states_at_the_fermi_level_per_eV_per_atom_of_its_element": {"Ti 3d": 0.49, "Si 3p": 0.16, "C 2p": 0.046, "N 2p": 0.097}}, "structure": {"cell": {"a": 3.028, "c": 22.568}, "sites": [["Ti", "2c", 0, 0, 0.1624], ["Ti", "2c", 0, 0, 0.3415], ["Ti", "2d", "1/3", "2/3", 0.0542], ["Ti", "2d", "1/3", "2/3", 0.4449], ["Si", "2d", "1/3", "2/3", 0.2517], ["C", "1a", 0, 0, 0], ["C", "2d", "1/3", "2/3", 0.8873], ["N", "1b", 0, 0, 0.5], ["N", "2d", "1/3", "2/3", 0.6078]], "relaxed_in": "r²SCAN", "starting_structure": "a calculated one from the Open Quantum Materials Database"}, "ground_state": {"method": "r²SCAN", "program": "our DFT code", "energy_above_hull_meV_per_atom": 45, "magnetic_order": "none"}, "notes_on_the_results": {"notes": ["Within 1.5 eV of the Fermi level the density of states, per eV and atom and averaged over about 0.1 eV, is highest (0.96) at the upper end of that range. Within 1.5 eV of the Fermi level it is lowest (0.17) at −0.20 eV."]}, "run_times": {"this_property": ["Our DFT code, r²SCAN single point with density of states (16 atoms, 507 k-points, 1,875-point k-mesh for the density of states): 23 s on 16 vCPUs (AMD EPYC)."]}}